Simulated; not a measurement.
{"formula": "Sr2Ir3Zn2", "space_group": "C2/m", "property": "Bader charges", "method": {"name": "r²SCAN, with Bader's analysis of the density", "program": "our DFT code", "known_error": "In our tests on over 100 crystals, our DFT code's and VASP's mean charges of an element differed by 0.01 e in the median, and by about 0.3 e at most, in perchlorates, where our DFT code's match a calculation with all the electrons."}, "notes": ["A Bader charge is not an oxidation state: in a salt it's usually smaller, and in an alloy it also counts how the atoms share the space.", "Our own script averages the atoms' charges, and gives any maximum of the density on a bond between two like atoms of a non-metal or metalloid to those atoms.", "Electrons between the atoms, as in an electride, count as an atom's unless the density has a maximum there.", "The values leave out spin–orbit coupling."], "caution": "The crystal's structure or ground state is in some doubt; see the notes after the results.", "values": {"mean_charges_e": {"Sr": 1.32, "Ir": -1.02, "Zn": 0.21}, "mean_basin_volumes_Å3": {"Sr": 17.8, "Ir": 24.7, "Zn": 15.8}}, "structure": {"cell": {"a": 10.832, "b": 4.432, "c": 6.884, "beta": 121.22}, "sites": [["Sr", "4i", 0.3334, 0, 0.2211], ["Ir", "2a", 0, 0, 0], ["Ir", "4i", 0.0757, 0, 0.4162], ["Zn", "4i", 0.3621, 0, 0.7308]], "relaxed_in": "r²SCAN", "starting_structure": "a calculated one from the Alexandria database"}, "ground_state": {"method": "r²SCAN", "program": "our DFT code", "energy_above_hull_meV_per_atom": 106, "magnetic_order": "antiferromagnetic", "kind_of_order_is_decided_in_this_method": false}, "notes_on_the_results": {"notes": ["The remaining notes are on the crystal's structure and ground state.", "The magnetic order is undecided, since the lowest states are too close to rank with confidence. DFT often gives a metal weak moments that the real one lacks, so this one's may not be real."]}, "run_times": {"this_property": ["Our DFT code, r²SCAN single point with Bader charges (14 atoms, 336 k-points, spin-polarised): 1.8 min on 16 vCPUs (AMD EPYC)."]}}